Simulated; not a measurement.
{"formula": "Na2O2·8H2O", "space_group": "C2/c", "property": "orbital make-up of the electronic states", "method": {"name": "r²SCAN+rVV10, with Löwdin's projections of the states", "program": "our DFT code", "known_error": "In our tests on 61 crystals, our DFT code and VASP agreed within 0.05 eV on a centre and 1 point on a share nine times in ten, but another choice of orbitals often changes a share by 10 to 60% of itself, and typically moves a centre by 0.1 eV, or by 0.3 for an early metal's d and 0.7 for a metal's p."}, "notes": ["Our DFT code projects the states on free atoms' orbitals, made orthogonal by Löwdin's method, and our own script averages over energy, so counts and shares are approximate.", "A shell's centre is the mean energy of the middle 80% of its filled states, over all its element's atoms, and its marks are the means around their 10% and 90% points. Its count includes its share of the bonds, so a formally empty shell has one too.", "What a shell has below the lowest energy that is counted, as in the 2s bands of N, O and F, is left out, so its count can be short.", "Energies are from the valence-band top, and states are counted down to −12 eV. A shell may have gaps between its marks, so its centre is a mean and needn't be a level. Weight in a distant band can pull a mark far out, and the centre too.", "The shares of the highest filled and the lowest empty state are means over any states that are degenerate with them. Those within 0.3 eV can differ, since a flatter band nearby can outweigh that state.", "The remaining notes are on the crystal's structure and ground state.", "The gap in r²SCAN+rVV10 is typically 20 to 30% too narrow, by our tests."], "caution": "Some of these results are doubtful; see the notes after them.", "values": {"filled_shells": {"O 2p": {"electrons_per_atom": 4.9, "centre_eV": -4.17, "lower_mark_eV": -8.1, "upper_mark_eV": -1.4}, "H 1s": {"electrons_per_atom": 0.4, "centre_eV": -7.54, "lower_mark_eV": -8.5, "upper_mark_eV": -4.6}}, "shares_within_0.3_eV_of_the_valence_band_top_percent": {"O 2p": 96, "H 1s": 3, "the rest": 1}, "shares_within_0.3_eV_of_the_conduction_band_bottom_percent": {"O 2p": 32, "H 1s": 26, "the rest": 42}, "shares_of_the_highest_filled_state_percent": {"O 2p": 96, "H 1s": 2, "the rest": 1}, "shares_of_the_lowest_empty_state_percent": {"H 1s": 30, "O 2p": 3, "the rest": 67}}, "structure": {"cell": {"a": 14.143, "b": 6.391, "c": 11.007, "beta": 118.23}, "sites": [["Na", "8f", 0.2014, 0.0057, 0.432], ["O", "8f", 0.0192, 0.4772, 0.6983], ["O", "8f", 0.0419, 0.1623, 0.4164], ["O", "8f", 0.1118, 0.1264, 0.7043], ["O", "8f", 0.1449, 0.3035, 0.014], ["O", "8f", 0.2128, 0.3404, 0.3438], ["H", "8f", 0.0215, 0.3075, 0.3753], ["H", "8f", 0.0688, 0.174, 0.5157], ["H", "8f", 0.0542, 0.0202, 0.6655], ["H", "8f", 0.0766, 0.2616, 0.7087], ["H", "8f", 0.081, 0.3689, 0.9347], ["H", "8f", 0.1195, 0.2583, 0.0771], ["H", "8f", 0.1441, 0.4136, 0.2855], ["H", "8f", 0.2375, 0.1307, 0.6923]], "relaxed_in": "r²SCAN+rVV10", "starting_structure": "a measured one from the Crystallography Open Database"}, "ground_state": {"method": "r²SCAN+rVV10", "program": "our DFT code", "energy_above_hull_meV_per_atom": 16, "magnetic_order": "none"}, "notes_on_the_results": {"notes": ["The rest of the states lies in shells that aren't named, such as most elements' outer s, or in no orbital, as between the atoms. At the conduction-band bottom it is so large that the named shells are a poor description. Most metals' empty p shells aren't projected on, so their neighbours' counts and shares take in part of that weight.", "The remaining notes are on the crystal's structure and ground state.", "Its volume ends 7% smaller than in the measured structure from which it began. The calculation leaves out thermal and zero-point expansion."]}, "run_times": {"this_property": ["Our DFT code, r²SCAN+rVV10 single point with density of states (56 atoms, 5×5×5 k-mesh, 10×10×10 k-mesh for the density of states): 99 s on 16 vCPUs (AMD EPYC)."]}}